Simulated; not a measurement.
{"formula": "RbHgPdF6", "space_group": "C2", "property": "refractive index and optical absorption", "method": {"name": "r²SCAN by independent particles, moved to HSE06's gap, without excitons, local fields, phonons or spin–orbit coupling", "program": "dft", "known_error": "We have no test on magnets, and in our tests on 54 other crystals with direct gaps over 1.2 eV, it missed the refractive index measured below the gap by 3% on average."}, "notes": ["Spin–orbit coupling, which is left out, may change the gap and this spectrum.", "The onsets share the error of HSE06's gap. In our one test on a magnet of a 4d or 5d metal HSE06's gap was about 2 eV wider than the measured one, and in 44 magnetic insulators of 3d metals it missed by 0.7 eV on average.", "Coordinates of k are in the reciprocal axes of the conventional cell.", "The remaining notes are on the crystal's structure and ground state.", "r²SCAN can choose the wrong magnetic order, or give one to a crystal that really has none."], "caution": "Some of these results are doubtful; see the notes after them.", "structure": {"cell": {"a": 6.128, "b": 9.642, "c": 5.859, "beta": 92.41}, "sites": [["Rb", "2a", 0, 0, 0], ["Hg", "2b", 0, 0.6787, 0.5], ["Pd", "2b", 0, 0.3282, 0.5], ["F", "4c", 0.1431, 0.4773, 0.6779], ["F", "4c", 0.1571, 0.1864, 0.6814], ["F", "4c", 0.2177, 0.8124, 0.7169]], "relaxed_in": "r²SCAN", "starting_structure": "a calculated one from the Alexandria database"}, "values": {"refractive_index_at_long_wavelengths": 1.57, "electronic_permittivity": 2.46, "refractive_index_at_589_nm": 1.6, "refractive_index_at_589_nm_by_polarisation": {"at 18° from c": 1.54, "at 20° from a": 1.62, "along b": 1.63}, "birefringence_at_long_wavelengths": 0.084, "birefringence_at_589_nm": 0.094, "abbe_number": 28, "onset_of_direct_absorption_at_1_per_μm_eV": 3.16, "onset_above_band_gap_eV": 0.02, "onset_of_direct_absorption_at_10_per_μm_eV": 5.85, "direct_absorption_at_589_nm_per_μm": 0, "efficiency_of_an_ideal_solar_cell_0.5_μm_thick_by_direct_absorption_percent": 0.8}, "ground_state": {"method": "r²SCAN", "program": "dft", "energy_above_hull_meV_per_atom": 71, "magnetic_order": "ferromagnetic", "kind_of_order_is_decided_in_this_method": false}, "notes_on_the_results": {"notes": ["Every transition is moved up by 1.74 eV, which makes the least direct gap 3.15 eV, as in HSE06. That is also its band gap, to within 0.02 eV.", "The transition across r²SCAN's least direct gap, at the zone-boundary point k = (0, 1, 0.5), is forbidden or nearly so: its Kane energy 2|p|²/m is under 0.01 eV. The first transition at that point whose mean Kane energy is 1 eV or more lies 2.91 eV higher.", "The polarisations' onsets lie close together: their spread, from where one reaches 1 per μm to where all do, is 0.05 eV.", "Up to 10 eV, the mean ε₂, smoothed by 0.1 eV, has peaks of 0.35 at 4.9 eV, 2.7 at 6.2 eV, 3.8 at 7.2 eV and 3.3 at 7.7 eV.", "Sunlight (AM1.5G) offers 1.2 mA/cm² above the band gap of 3.13 eV, of which a film 500 nm thick on a mirror, with no reflection at its front, absorbs 0.3. With only the radiative loss of a perfect absorber with that gap, a film's efficiency would be 0.8%. That is as uncertain as the absorption near the edge.", "The shift exceeds the gap that it corrects, so the strength of the absorption near the edge is uncertain. Where that absorption is strong, the index is uncertain too, even at long wavelengths. In a magnet one shift for all transitions is crude, and those within an ion's own shell, which colour many such crystals, are missing. If p, d or f levels of Hg form a band edge, spin–orbit coupling mixes them, which can brighten a weak or forbidden transition, though not one that parity forbids.", "The remaining notes are on the crystal's structure and ground state.", "The magnetic order is undecided, since the lowest states are too close to rank with confidence.", "Without a U, the gap in r²SCAN of a compound with moments on an open d shell can be several times too narrow."]}, "run_times": {"this_property": ["HSE06 single point with band energies (9 atoms, 45 k-points, bands at 5 k-points, spin-polarised): 36 s on 16 vCPUs (Intel Xeon).", "r²SCAN single point with independent-particle optics (9 atoms, 240 k-points, 120-point k-mesh for the optics, 85 bands, k·p interpolation between the k-points, spin-polarised): 76 s on 16 vCPUs (Intel Xeon).", "r²SCAN single point with independent-particle optics (9 atoms, 240 k-points, 1 k-point for the optics, 19 empty bands, spin-polarised): 35 s on 16 vCPUs (Intel Xeon).", "Together these used 39 vCPU-minutes."]}}